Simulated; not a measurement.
{"formula": "HfPd", "space_group": "Cmcm", "property": "Bader charges", "method": {"name": "r²SCAN, with Bader's analysis of the density", "program": "our DFT code", "known_error": "In our tests on over 100 crystals, our DFT code's and VASP's mean charges of an element differed by 0.01 e in the median, and by about 0.3 e at most, in perchlorates, where our DFT code's match a calculation with all the electrons."}, "notes": ["A Bader charge is not an oxidation state: in a salt it's usually smaller, and in an alloy it also counts how the atoms share the space.", "Our own script averages the atoms' charges, and gives any maximum of the density on a bond between two like atoms of a non-metal or metalloid to those atoms.", "Electrons between the atoms, as in an electride, count as an atom's unless the density has a maximum there.", "The values leave out spin–orbit coupling."], "structure": {"cell": {"a": 3.299, "b": 10.302, "c": 4.349}, "sites": [["Hf", "4c", 0, 0.142, 0.25], ["Pd", "4c", 0, 0.4108, 0.25]], "relaxed_in": "r²SCAN", "starting_structure": "a calculated one from the Materials Project"}, "values": {"mean_charges_e": {"Hf": 1.66, "Pd": -1.66}, "mean_basin_volumes_Å3": {"Hf": 14.3, "Pd": 22.6}}, "ground_state": {"method": "r²SCAN", "program": "our DFT code", "energy_above_hull_meV_per_atom": 0, "magnetic_order": "none"}, "run_times": {"this_property": ["Our DFT code, r²SCAN single point with Bader charges (4 atoms, 3,000 k-points): 40 s on 4 vCPUs (AMD EPYC)."]}}